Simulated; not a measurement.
{"subject": "A step of wet etching: the Si–O bond of Si(OH)₃–OSi(OH)₃, attacked in water by HO₂⁻, keeping its O–O bond, with 3 further water molecules", "context": "The cluster is a free molecule that stands for one site of SiO₂, with no lattice to hold it. The etchant is met in the SC-1 clean. Clusters and etchants are crossed systematically, so this needn't be a workable etch, and one step's rate isn't a film's etch rate.", "cluster_smiles": "O[Si](O)(O)[O:2][Si:1](O)(O)O", "etchant_smiles": "[O-:3]O", "numbered_atoms": "1 is the centre, 2 leaves it, and 3 or an atom like it attacks. Protons on N, O, S and halogens are free to move, so the names are of the starting forms.", "total_charge": -1, "method": {"search": "A learned potential (OrbMol-v2), with a correction for the solvent that we fitted to DFT, searched at random for the complexes, intermediates and saddles, with protons passing directly or by way of the other molecules. It kept only paths on which the named etchant breaks the named bond, though a water may bind the centre too, and which leave the cluster's other bonds whole. So an attack by another of the molecules, on another bond or on a capping group may be faster. Most of that search ran on a quicker network that we taught to copy the potential, which then refined the lowest. All structures are closed shells, so no path by way of radicals, or of the solid's own electrons and holes, was searched.", "structures_and_vibrations": "B3LYP-D4 in PySCF, in a C-PCM continuum of water with SMD's radii (but at least 2 Å for metals), then converged the lowest candidates, followed each saddle downhill to both its ends by relaxations in short steps, and gave the vibrations, by differences of its forces. Its basis is def2-SVP on H to F, and def2-TZVP on heavier atoms without the main groups' f functions, with diffuse functions on N, chalcogens and halogens. Every structure, vibration and energy here is from DFT or beyond. ", "energies": "Final energies are single points by PySCF, in the def2-TZVPD basis with density fitting, in SMD's continuum of water at 25 °C, with SMD18's radii for Br and I and at least 2 Å for each metal. Elements past Kr have def2's scalar-relativistic core potentials, and there is no other relativity, no spin–orbit coupling and no counterpoise correction. The second continuum is C-PCM, with 1.2 times the van der Waals radii (1.32 Å for H, and at least 2.4 Å for metals) and no surface tensions. The values in a vacuum are on the same structures. There most ions with two or more negative charges don't bind their last electrons, which only the basis holds in. CCSD(T) is a composite estimate of its basis limit in a vacuum, with ωB97M-V's solvation energy added: Hartree–Fock in quadruple zeta, MP2's correlation extrapolated from triple and quadruple zeta (both by PySCF), and Psi4's DLPNO-CCSD(T) less its local MP2 in triple zeta, with its normal cut-offs, but for a tight one on pairs and looser ones on triples. The bases are jun-cc-pV(n+d)Z for H, B to F and Al to Cl, cc-pwCVnZ for the d block, and aug-cc-pwCVnZ less its highest diffuse shell for the heavier p block, with core potentials from Cu on. The d block's outer cores and the heavier p block's d shells are correlated, and other cores are frozen. On 14 small reactions of ours, the local approximation was 0.014 eV (0.6% of their mean size) from canonical CCSD(T) on average, and at most 0.04 eV (3%), and bound every complex a little too weakly.", "charges_and_bond_orders": "Charges, Wiberg's bond orders (both in intrinsic atomic orbitals) and frontier levels are ωB97M-V's in SMD. Atoms are numbered by their lines in that point's own structure, and angles are in degrees.", "free_energies": "A free energy adds to each method's energy the zero-point and thermal terms of a rigid rotor and harmonic oscillator, with Grimme's free-rotor entropy for soft modes, at 1 mol/L. Each state is the lowest arrangement that was found for it, with no symmetry number or entropy of conformers, so values are for one bond. Changes of conformer and of hydrogen bonds, the moves of protons away from an intermediate's centre or within the reactants' and products' complexes, and a metal's uptake of water are all taken to be fast.", "barriers_and_rates": "The barrier is the largest rise in free energy along the path, from the separate reactants, their complex, or any intermediate that is reached before that rise's top. B3LYP-D4, with estimated thermal terms, judges which minima off the path are so reached. But where such a minimum seemed deep enough to raise the barrier, and its way in lay within about 30 kJ/mol of that top, ωB97M-V at 25 °C settles it for all methods. Every method's barrier is along the path that is lowest by ωB97M-V, which needn't be its own lowest. Rates are Eyring's, with no tunnelling or recrossing. The continuum is that of pure water at 25 °C at every temperature, which is a rough stand-in for a hot or concentrated bath, and its own entropy is counted in the energy. Bringing molecules together costs a gas's entropy here, so a barrier from the separate reactants probably grows too fast with temperature, by roughly 15 kJ/mol in 100 K, and these rates give no reliable activation energy."}, "known_errors": "These calculations missed their check against measurements, in every method. On 31 measured rates of molecules in water, ωB97M-V's barriers are 13 kJ/mol (17%) off on average, which is over a hundredfold in rate. It orders 49 of 53 clearly different pairs of molecules' rates rightly, but its differences are about as far off as the measured ones are large. Against 19 etch rates of Si, Ge and their compounds, each taken as one site's barrier, it's 27 kJ/mol (30%) off, and orders only 16 of 21 clear pairs rightly, so it doesn't predict selectivities. Its 22 activation energies are 30 kJ/mol (51%) too low on average. No molecule tested an oxidation, fluoride's attack on Si, or any bond of Si or Ge but Si–O, and nothing tested HfO₂, ZrO₂, a low-k film or any III–V compound but AlN. For Si–O bonds, ωB97M-V's barriers are 13 kJ/mol (19%) too high on average for four methylsiloxanes with H₃O⁺ and OH⁻, but 30 (30%) too low against six etch rates of silica. In our own tests, three new searches in place of the one, with an earlier and less thorough way of following them up, moved 102 barriers by 4 kJ/mol (6%) on average, 13 of them by over 10, and by at most 26. Converging and vibrating the structures again in a triple-zeta basis on every atom moved 21 smaller cases' barriers by 1.2 kJ/mol (1.4%) on average, and by at most 4. The forces leave out the grid's response. Adding it, on a finer grid, moved 34 structures' free energies by 0.3 kJ/mol on average (0.4% of a typical barrier), and by at most 3.", "separate_reactants": {"about": "The zero of every level is the cluster alone at 1 mol/L, and the etchant together with its waters at 1 mol/L, each in the continuum. The etchant's waters are arranged as in a further search, for forms with fewer hydrogen bonds, whose softer vibrations lower the free energy. ", "cluster": {"centre": "Si6", "centre's_charge": 1.98, "centre's_neighbours": [{"atoms": "Si6–O5", "group": "O(Si), which leaves", "length_ang": 1.624, "bond_order": 0.7, "charge": -1.03, "hydrogen_bonds_accepted": 0}, {"atoms": "Si6–O7", "group": "OH", "length_ang": 1.631, "bond_order": 0.75, "charge": -0.92, "hydrogen_bonds_accepted": 0, "angle_from_the_leaving_atom": 113}, {"atoms": "Si6–O8", "group": "OH", "length_ang": 1.633, "bond_order": 0.75, "charge": -0.92, "hydrogen_bonds_accepted": 0, "angle_from_the_leaving_atom": 106}, {"atoms": "Si6–O9", "group": "OH", "length_ang": 1.634, "bond_order": 0.76, "charge": -0.92, "hydrogen_bonds_accepted": 0, "angle_from_the_leaving_atom": 110}], "highest_filled_eV": -11.518, "lowest_empty_eV": 0.468}, "etchant_with_its_waters": {"molecules": "HO₂⁻ + 3 H₂O", "highest_filled_eV": -8.871, "imaginary_modes_counted_as_real_per_cm": ["54i"]}}, "mechanism": "associative: the centre takes a new group, and the bond breaks afterwards", "lowest_path_found": [{"point": "the reactants' complex", "molecules": "Si₂H₅O₇⁻ + H₂O₂ + 3 H₂O", "free_energy_at_25_C_kJ_per_mol": {"ωB97M-V": -10.1, "PBE0-D3(BJ)": -18.8, "r²SCAN-D4": -21.1, "LC-ωPBE-D3(BJ)": -6.1, "ωB97M-V in C-PCM": -18.4}, "energy_without_thermal_terms_by_ωB97M-V_kJ_per_mol": -103.1, "centre": "Si6", "centre's_charge": 1.89, "centre's_neighbours": [{"atoms": "Si6–O5", "group": "O(Si), which leaves", "length_ang": 1.65, "bond_order": 0.67, "charge": -1.03, "hydrogen_bonds_accepted": 0}, {"atoms": "Si6–O7", "group": "OH", "length_ang": 1.655, "bond_order": 0.72, "charge": -0.92, "hydrogen_bonds_accepted": 0, "angle_from_the_leaving_atom": 102}, {"atoms": "Si6–O8", "group": "O", "length_ang": 1.583, "bond_order": 0.96, "charge": -1.07, "hydrogen_bonds_accepted": 2, "angle_from_the_leaving_atom": 113}, {"atoms": "Si6–O9", "group": "OH", "length_ang": 1.666, "bond_order": 0.68, "charge": -0.9, "hydrogen_bonds_accepted": 1, "angle_from_the_leaving_atom": 108}]}, {"point": "saddle 1", "what": "Between the two ends of its descents, Si6–O10 forms and H20 moves from O10 to O9.", "unstable_mode_per_cm": "160i", "that_mode_mostly_changes": ["Si6–O10"], "free_energy_at_25_C_kJ_per_mol": {"ωB97M-V": 30.0, "PBE0-D3(BJ)": 29.1, "r²SCAN-D4": 21.6, "LC-ωPBE-D3(BJ)": 38.1, "ωB97M-V in C-PCM": 19.5}, "energy_without_thermal_terms_by_ωB97M-V_kJ_per_mol": -60.4, "centre": "Si6", "centre's_charge": 1.91, "centre's_neighbours": [{"atoms": "Si6–O5", "group": "O(Si), which leaves", "length_ang": 1.633, "bond_order": 0.68, "charge": -1.02, "hydrogen_bonds_accepted": 0}, {"atoms": "Si6–O7", "group": "OH", "length_ang": 1.686, "bond_order": 0.64, "charge": -0.9, "hydrogen_bonds_accepted": 1, "angle_from_the_leaving_atom": 98}, {"atoms": "Si6–O8", "group": "OH", "length_ang": 1.642, "bond_order": 0.76, "charge": -0.93, "hydrogen_bonds_accepted": 0, "angle_from_the_leaving_atom": 114}, {"atoms": "Si6–O9", "group": "OH", "length_ang": 1.654, "bond_order": 0.73, "charge": -0.92, "hydrogen_bonds_accepted": 0, "angle_from_the_leaving_atom": 118}, {"atoms": "Si6–O10", "group": "O(O)", "length_ang": 2.38, "bond_order": 0.21, "charge": -0.59, "hydrogen_bonds_accepted": 1, "angle_from_the_leaving_atom": 85}]}, {"point": "intermediate 1", "what": "an adduct", "molecules": "Si₂H₇O₉⁻ + 3 H₂O", "free_energy_at_25_C_kJ_per_mol": {"ωB97M-V": 7.9, "PBE0-D3(BJ)": 10.2, "r²SCAN-D4": 1.1, "LC-ωPBE-D3(BJ)": 15.6, "ωB97M-V in C-PCM": 0.4}, "energy_without_thermal_terms_by_ωB97M-V_kJ_per_mol": -94.8, "centre": "Si6", "centre's_charge": 1.86, "centre's_neighbours": [{"atoms": "Si6–O5", "group": "O(Si), which leaves", "length_ang": 1.683, "bond_order": 0.63, "charge": -1.02, "hydrogen_bonds_accepted": 0}, {"atoms": "Si6–O7", "group": "OH", "length_ang": 1.736, "bond_order": 0.58, "charge": -0.9, "hydrogen_bonds_accepted": 1, "angle_from_the_leaving_atom": 96}, {"atoms": "Si6–O8", "group": "OH", "length_ang": 1.675, "bond_order": 0.71, "charge": -0.92, "hydrogen_bonds_accepted": 0, "angle_from_the_leaving_atom": 113}, {"atoms": "Si6–O9", "group": "OH", "length_ang": 1.689, "bond_order": 0.67, "charge": -0.88, "hydrogen_bonds_accepted": 1, "angle_from_the_leaving_atom": 120}, {"atoms": "Si6–O11", "group": "O(O)", "length_ang": 1.864, "bond_order": 0.46, "charge": -0.54, "hydrogen_bonds_accepted": 1, "angle_from_the_leaving_atom": 89}]}, {"point": "saddle 2", "what": "Between the two ends of its descents, Si6–O5 breaks.", "unstable_mode_per_cm": "181i", "that_mode_mostly_changes": ["O5–Si6"], "free_energy_at_25_C_kJ_per_mol": {"ωB97M-V": 48.6, "PBE0-D3(BJ)": 45.8, "r²SCAN-D4": 38.1, "LC-ωPBE-D3(BJ)": 56.9, "ωB97M-V in C-PCM": 40.0}, "energy_without_thermal_terms_by_ωB97M-V_kJ_per_mol": -48.8, "centre": "Si6", "centre's_charge": 1.88, "centre's_neighbours": [{"atoms": "Si6–O5", "group": "O(Si), which leaves", "length_ang": 2.319, "bond_order": 0.22, "charge": -1.05, "hydrogen_bonds_accepted": 1}, {"atoms": "Si6–O7", "group": "OH", "length_ang": 1.65, "bond_order": 0.74, "charge": -0.92, "hydrogen_bonds_accepted": 0, "angle_from_the_leaving_atom": 79}, {"atoms": "Si6–O8", "group": "OH", "length_ang": 1.671, "bond_order": 0.67, "charge": -0.93, "hydrogen_bonds_accepted": 0, "angle_from_the_leaving_atom": 177}, {"atoms": "Si6–O9", "group": "OH", "length_ang": 1.645, "bond_order": 0.73, "charge": -0.9, "hydrogen_bonds_accepted": 1, "angle_from_the_leaving_atom": 86}, {"atoms": "Si6–O10", "group": "O(O)", "length_ang": 1.696, "bond_order": 0.67, "charge": -0.57, "hydrogen_bonds_accepted": 0, "angle_from_the_leaving_atom": 83}]}, {"point": "the products' complex", "molecules": "SiH₄O₅ + SiH₃O₄⁻ + 3 H₂O", "free_energy_at_25_C_kJ_per_mol": {"ωB97M-V": 17.2, "PBE0-D3(BJ)": 10.0, "r²SCAN-D4": 3.2, "LC-ωPBE-D3(BJ)": 24.0, "ωB97M-V in C-PCM": 8.2}, "energy_without_thermal_terms_by_ωB97M-V_kJ_per_mol": -72.4, "centre": "Si6", "centre's_charge": 1.94, "centre's_neighbours": [{"atoms": "Si6–O5", "group": "O(Si), which leaves", "length_ang": 3.406, "bond_order": 0, "charge": -1.07, "hydrogen_bonds_accepted": 2}, {"atoms": "Si6–O7", "group": "OH", "length_ang": 1.623, "bond_order": 0.78, "charge": -0.94, "hydrogen_bonds_accepted": 0}, {"atoms": "Si6–O8", "group": "OH", "length_ang": 1.616, "bond_order": 0.8, "charge": -0.96, "hydrogen_bonds_accepted": 0}, {"atoms": "Si6–O9", "group": "OH", "length_ang": 1.632, "bond_order": 0.77, "charge": -0.91, "hydrogen_bonds_accepted": 0}, {"atoms": "Si6–O10", "group": "O(O)", "length_ang": 1.688, "bond_order": 0.62, "charge": -0.56, "hydrogen_bonds_accepted": 1}]}], "barrier": {"at_25_C_kJ_per_mol": {"ωB97M-V": 58.7, "PBE0-D3(BJ)": 64.6, "r²SCAN-D4": 59.2, "LC-ωPBE-D3(BJ)": 63.1, "ωB97M-V in C-PCM": 58.4}, "range_over_the_methods_kJ_per_mol": 6.2, "that_range_as_percent_of_ωB97M-V's_barrier": 11, "by_ωB97M-V_it_runs": "from the reactants' complex to saddle 2", "its_parts_by_ωB97M-V_kJ_per_mol": {"energy_in_a_vacuum": 52.8, "the_continuum": 1.5, "zero_point_energy": 1.0, "thermal_enthalpy": -2.7, "minus_T_times_entropy": 6.1}, "the_same_rise_by_the_structures'_B3LYP-D4_kJ_per_mol": 72.8}, "rates": [{"celsius": 25, "barrier_by_ωB97M-V_kJ_per_mol": 58.7, "log10_of_the_rate_per_second_with_1_mol_per_L_of_etchant": {"ωB97M-V": 2.5, "PBE0-D3(BJ)": 1.5, "r²SCAN-D4": 2.4, "LC-ωPBE-D3(BJ)": 1.7, "ωB97M-V in C-PCM": 2.6}, "log10_of_the_dilute_rate_constant_from_the_separate_reactants_by_ωB97M-V_L_per_mol_s": 4.3}, {"celsius": 80, "barrier_by_ωB97M-V_kJ_per_mol": 62.9, "log10_of_the_rate_per_second_with_1_mol_per_L_of_etchant": {"ωB97M-V": 3.6, "PBE0-D3(BJ)": 3.2, "r²SCAN-D4": 4.0, "LC-ωPBE-D3(BJ)": 2.3, "ωB97M-V in C-PCM": 4.1}}], "net_reaction": {"about": "That bond's reaction with the neutral reagent, between separate molecules in the continuum with no explicit water, each at 1 mol/L but for water, which is pure. Against eight measured equilibria, ωB97M-V's net reactions are 28 kJ/mol (109%) too favourable for the four in which HF replaces a borate's OH, and 6 (47%) off on average for the rest.", "smiles": "OO + O[Si](O)(O)O[Si](O)(O)O >> OO[Si](O)(O)O + O[Si](O)(O)O", "free_energy_at_25_C_kJ_per_mol": {"ωB97M-V": 23.8, "PBE0-D3(BJ)": 25.3, "r²SCAN-D4": 21.1, "LC-ωPBE-D3(BJ)": 28.0, "CCSD(T)": 24.5, "ωB97M-V in C-PCM": 23.8}, "energy_without_thermal_terms_by_ωB97M-V_kJ_per_mol": 33.2}, "starts_in_the_search": 10242, "series": ["Si–OSi(OH)₃, with OH or F on the centre, in which what changes is the number of F groups on the centre", "Si(OH)–OSi(OH)₃, with OH or OSi(OH)₃ on the centre, in which what changes is the number of OSi(OH)₃ groups on the centre", "Si(OH)₃ bound to another Si through O, in which what changes is the group that leaves", "Si(OH)₃ bound to a glass's dopant through O, in which what changes is the group that leaves", "Si–OSi(OH)₃, with OH or CH₃ on the centre, in which what changes is the number of CH₃ groups on the centre", "M(OH)₃–OM(OH)₃, in which what changes is the element M", "M(OH)₃–OSi(OH)₃, in which what changes is the element M", "Si(OH)₃–OSi(OH)₃ with each etchant"], "structures_ang": {"the separate cluster": ["O -1.557 0.473 2.389", "Si -0.546 -0.387 1.442", "O -1.241 -1.705 0.764", "O 0.661 -0.760 2.476", "O -0.027 0.503 0.187", "Si 0.542 0.548 -1.333", "O -0.601 0.223 -2.450", "O 1.672 -0.627 -1.416", "O 1.112 2.045 -1.658", "H -2.380 0.815 2.008", "H -1.608 -2.391 1.341", "H 1.400 -1.299 2.157", "H -1.300 0.872 -2.620", "H 2.145 -0.771 -2.250", "H 1.728 2.463 -1.038"], "the reactants' complex": ["O 2.689 0.709 -0.825", "Si 1.209 0.512 -1.472", "O 0.231 1.704 -0.925", "O 1.300 0.679 -3.099", "O 0.599 -0.957 -1.111", "Si 0.106 -1.876 0.168", "O 0.832 -3.328 -0.152", "O 0.448 -1.234 1.574", "O -1.544 -2.068 0.042", "O 0.137 1.976 1.807", "O -0.753 0.924 2.237", "O -2.936 0.301 0.642", "O -2.313 1.612 -1.633", "O 2.873 -0.192 1.693", "H 2.823 0.411 0.120", "H -0.725 1.713 -1.232", "H 1.758 -0.004 -3.611", "H 0.706 -4.034 0.498", "H -0.249 0.056 2.000", "H -1.882 -2.486 -0.764", "H -2.243 0.669 1.238", "H -2.647 1.166 -0.808", "H -2.575 -0.584 0.417", "H 0.120 1.911 0.817", "H -2.752 2.475 -1.658", "H 1.956 -0.608 1.724", "H 2.833 0.553 2.312"], "saddle 1": ["O -1.854 0.547 2.376", "Si -0.539 0.733 1.435", "O 0.754 0.291 2.319", "O -0.380 2.300 0.922", "O -0.700 -0.088 0.054", "Si -0.498 -1.394 -0.904", "O -2.046 -2.041 -0.742", "O -0.463 -1.057 -2.510", "O 0.379 -2.661 -0.304", "O 1.751 -0.640 -1.101", "O 1.883 0.177 -2.306", "O 1.154 2.653 -1.385", "O -3.632 -1.146 1.285", "O 2.951 0.494 0.851", "H -2.574 -0.041 2.013", "H 1.640 0.367 1.859", "H -0.216 2.987 1.585", "H -2.204 -2.917 -1.120", "H 0.359 -0.573 -2.763", "H 1.331 -2.537 -0.456", "H 1.636 1.084 -1.986", "H 0.621 2.562 -0.562", "H 1.944 3.144 -1.113", "H -3.111 -1.501 0.520", "H -4.398 -0.706 0.886", "H 3.689 -0.076 1.113", "H 2.522 0.039 0.033"], "intermediate 1": ["O 1.908 2.556 -0.024", "Si 1.400 1.048 -0.428", "O 1.908 0.731 -1.946", "O 2.030 -0.106 0.558", "O -0.208 1.100 -0.270", "Si -1.595 0.148 -0.204", "O -1.571 -0.341 -1.870", "O -3.005 1.029 -0.413", "O -1.485 -1.482 0.226", "O -1.691 1.836 1.974", "O -1.655 0.426 1.638", "O 0.641 -0.343 2.836", "O 1.039 -2.679 -0.258", "O 0.690 -1.523 -2.809", "H 0.116 -2.389 -0.088", "H -0.898 2.179 1.516", "H 1.607 -0.181 1.459", "H -1.552 -1.658 1.176", "H -3.275 1.519 0.378", "H 1.561 -1.907 0.041", "H -0.190 -1.150 -2.542", "H -0.242 -0.071 2.467", "H 1.552 -0.105 -2.354", "H 0.850 0.318 3.513", "H -1.708 0.400 -2.476", "H 0.917 -2.100 -2.047", "H 2.858 2.746 -0.053"], "saddle 2": ["O 1.463 0.374 2.070", "Si 1.685 0.905 0.533", "O 0.528 2.042 0.166", "O 3.160 1.643 0.618", "O 1.603 -0.233 -0.587", "Si -0.067 -0.830 -2.081", "O 1.202 -0.573 -3.103", "O -1.252 -1.340 -3.144", "O -0.900 0.454 -1.479", "O -0.072 -2.275 -1.193", "O 0.906 -2.538 -0.155", "O -1.495 2.362 1.919", "O -2.424 0.015 0.799", "O -0.494 -1.533 2.090", "H 0.744 -0.303 2.177", "H -0.145 2.253 0.867", "H 3.511 2.027 -0.198", "H 1.978 -0.280 -2.596", "H -1.058 -2.145 -3.643", "H -0.395 1.121 -0.948", "H 1.407 -1.639 -0.164", "H -1.231 2.192 2.836", "H -1.936 1.531 1.621", "H -2.033 0.109 -0.101", "H -3.352 -0.232 0.668", "H -1.248 -1.061 1.669", "H -0.088 -2.047 1.358"], "the products' complex": ["O 1.930 0.399 0.804", "Si 0.654 1.145 1.555", "O 0.299 2.449 0.600", "O 1.297 1.780 2.945", "O -0.589 0.181 1.802", "Si -2.154 0.087 -1.222", "O -1.448 -1.363 -1.404", "O -2.621 0.434 0.286", "O -3.386 0.100 -2.293", "O -1.080 1.344 -1.563", "O -0.401 1.143 -2.830", "O 2.291 -2.257 1.258", "O -0.409 -2.249 0.916", "O 1.979 0.416 -1.920", "H 2.117 -0.552 1.018", "H -0.159 2.215 -0.234", "H 0.667 2.117 3.598", "H -1.048 -1.776 -0.591", "H -1.850 0.375 0.972", "H -3.854 0.933 -2.453", "H 0.516 0.874 -2.513", "H 2.749 -2.657 0.503", "H 1.331 -2.443 1.111", "H -0.487 -1.336 1.359", "H -0.991 -2.844 1.413", "H 1.983 0.439 -0.929", "H 2.666 1.044 -2.190"]}, "run_times": ["search by a learned potential (OrbMol-v2) plus a model of solvation (27 atoms): 955 s on 32 vCPUs (AMD EPYC).", "convergence of saddles, with the descents to their ends, by B3LYP-D4 in C-PCM water, in PySCF, 2 runs (27 atoms): 642 to 1,095 s each on 16 vCPUs (AMD EPYC).", "relaxation of the lowest candidates by B3LYP-D4 in C-PCM water, in PySCF, 3 runs (27 atoms): 427 to 914 s each on 16 vCPUs (AMD EPYC).", "vibrations by B3LYP-D4 in C-PCM water, in PySCF, 5 runs (27 atoms): 455 to 746 s each on 32 vCPUs (AMD EPYC).", "search by a learned potential (OrbMol-v2) plus a model of solvation, 2 runs (12 to 15 atoms): 152 to 329 s each on 16 vCPUs (AMD EPYC).", "relaxation of the lowest candidates by B3LYP-D4 in C-PCM water, in PySCF (15 atoms): 308 s on 8 vCPUs (Intel Xeon).", "vibrations by B3LYP-D4 in C-PCM water, in PySCF (15 atoms): 172 s on 16 vCPUs (AMD EPYC).", "relaxation of the lowest candidates by B3LYP-D4 in C-PCM water, in PySCF, 4 runs (4 to 12 atoms): 19 to 139 s each on 4 vCPUs (AMD EPYC).", "vibrations by B3LYP-D4 in C-PCM water, in PySCF, 4 runs (4 to 12 atoms): 13 to 170 s each on 4 vCPUs (AMD EPYC).", "search by a learned potential (OrbMol-v2) plus a model of solvation, 3 runs (4 to 10 atoms): 60 to 228 s each on 4 vCPUs (AMD EPYC).", "def2-TZVPD single points in PySCF, in four functionals in SMD water, and in ωB97M-V also in C-PCM and a vacuum, 5 runs (27 atoms): 691 to 862 s each on 8 vCPUs (AMD EPYC, Intel Xeon).", "def2-TZVPD single points in PySCF, in four functionals in SMD water, and in ωB97M-V also in C-PCM and a vacuum, 5 runs (4 to 15 atoms): 22 to 320 s each on 4 vCPUs (AMD EPYC, Intel Xeon)."]}